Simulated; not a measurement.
{"film": "NiSi", "face": "NiSi(111)", "precursor": "Ni(Me-amd)2", "co_reactants": ["SiH4"], "abbreviations": {"HMe-amd": "N,N'-dimethylacetamidine, C4H10N2", "Me-amd": "N,N'-dimethylacetamidinate, C4H9N2"}, "about": "A calculated cycle of thermal atomic layer deposition (ALD), in growth on one face of the film itself, so it says nothing of nucleation on another material. Its values are calculated, and use a measurement only where they say so. The precursor and the process may never have been tried, and volatility wasn't calculated. * marks an adsorbed species, (g) a gas and (s) a solid. Formulas show which atoms are joined, and no multiple bonds.", "caveat": "In rev-vdW-DF2's tests of this slab with Cl, CO and an adatom, a finer k-mesh than the energies' moved an energy of adsorption by up to 0.01 eV (0.8%), a wider cell (where the site was the same) by 0.009 eV (0.7%), and more held layers by 0.03 eV (2.3%), where the percentages are of those energies' mean size.", "series": ["Thermal ALD on NiSi(111) with SiH4, in which the metal's precursor changes", "Thermal ALD on NiSi(111) from Ni(Me-amd)2, in which the co-reactant changes", "Thermal ALD from Ni(Me-amd)2 and SiH4, in which the film or its face changes"], "conditions": "Ni(Me-amd)2 at 10 Pa for 2 s, then SiH4 at 100 Pa for 10 s, each followed by 5 s in vacuum.", "method": {"slab": "The slab was cut from the crystal at rev-vdW-DF2's lattice (a = 5.156, b = 3.364, c = 5.600 Å), and is 8.2 Å thick, with its lowest 57% of atoms held and Ni and Si outermost. In rev-vdW-DF2 it had the lowest surface energy, by only 1 to 3%, of 39 endings of 9 low-index faces that aren't polar, each in its smallest cell, at chemical potentials midway between those of the film's equilibria with its two neighbouring solids.", "dft": "Plane-wave PAW DFT in our DFT code. Each adsorbed fragment and each step was calculated alone on a slab about 11 to 14 Å wide. Learned potentials proposed poses and paths, and rev-vdW-DF2 gave the structures and the adsorbates' harmonic vibrations. r²SCAN+rVV10, optB88-vdW and RPBE are single points on those. optB88-vdW is close kin to rev-vdW-DF2, so their agreement shows little. RPBE has no dispersion, and can leave a molecule unbound on those structures, which acts as a false barrier to its landing, so its kinetics means little for bulky precursors.", "network": "The steps were listed by rule: the loss of each ligand, the scissions of small fragments, chosen transfers of H and of ligands, and the ways to volatile products. A step outside that list may be faster. A metal complex or silane that any of our cycles doses is taken only in the pose in which it lands, even where a step makes it on the face. Some have a form that is lower by 0.2 to about 2 eV, so such a step can be far too slow. A larger ligand breaks down only by the one or two routes that a rough search with the learned potential PET-MAD found easiest, and takes H in one order. That choice matters: for one Ru precursor, adding other cycles' carbon fragments cut the growth 7 to 600 times, and the precursor's own deposition thousands of times.", "rates": "Harmonic transition-state theory, on the adsorbates' own modes less a saddle's lowest, with those under 50 cm⁻¹ raised to that, and ideal gases with their full entropy. There's no tunnelling, and equivalent paths count once. Diffusion and a molecule's landing in its adsorbed state are assumed to have no barrier. An atom joins or leaves a solid, with no barrier, as a bare adatom. On a flat face a lone one usually lies well above the solid, so the last ligand may leave more easily at a real step or island. A metal atom can also do so with one of the face's O, as at a kink, and in a further run with one halogen. Either can give etching, which may or may not be real. Where DFT's layers of a compound film's own elements, or of Al or Zn, gather into islands, atoms also pass straight between those and the solids, which can speed etching as well as growth, though a step's values are a lone adatom's. Other atoms first have to leave theirs.", "simulation": "Our own mean-field rate equations, with 15 sites a nm² and nothing fitted to measurements, ran from the clean face for up to 100 cycles. Residues can go on building up for thousands, so even a growth that isn't marked as still changing may later fall, or stop. By-products never return, one with a metal, Si or B but no C or H leaves no faster than its vapour pressure in that functional allows (where it isn't also a reactant, and the calculated solids and 100 Pa of O2 can make it up; RPBE's is often many powers of ten above the others', and can give false etching), and the face keeps its structure. In a cycle, residues stay on top and block the face, and a solid that their chemical potentials favour is only noted. The precursor was also run by itself, on the steps that all its cycles on this face share, and once more with its metal's carbides, nitrides, oxides and phosphides free to grow and one atomic layer of the film within reach. Any carbon of its own can also become graphite, with no barrier, in a third such run, and in no other. In those three its own O, and its N except on a nitride, are crowded as its other fragments are. No other solid has a surface of its own, so the model can miss the growth of an oxide that ends a real window. The cycles ended sooner only where they repeated exactly, or were very slow to integrate. Any others are marked as still changing if their deposit varied by over 5% plus 0.005 atoms a nm² in the last 30, unless they swing. A swing's mean can depend on the time steps. The metal and each calculated compound of the film's two elements can grow, with no barrier to nucleation or to mixing, though a bare metal atom reaches a compound only through its pure solid, and one atomic layer of the earlier film can react in each cycle, or in the whole of a reactant's run by itself. Many windows rest on that depth. Si or B that nothing takes up stays adsorbed, so its dose limits itself by assumption. Bare foreign adatoms that are under 1e-20 a site name no solid, unless the face also holds islands of them, or bare carbon chains.", "crowding": "A fragment's binding weakens as in DFT's layers of it, or of one with the same two or more atoms other than H, and steeply beyond the densest, which a small cell can make too sharp for a large ligand. Any other, and NH3, is raised by the layer's spreading pressure times its van der Waals footprint, and if it's volatile by at most its binding. Any attraction in DFT's layers is left out, unless single atoms gather into islands. A gas with a calculated vapour pressure counts as volatile above 1e-4 Pa, a sharp switch that can itself start or stop the growth. Only this cycle's own layers lend their curves, so another cycle on this face may crowd the same fragment differently. A molecule that may lie on top of the layer takes almost no room, so one that evaporates slowly can pile up past a layer. A metal complex's saddle is raised as its reactants are, and any other by the mean of its two sides. There are no hydrogen bonds between unlike species, so NH3 and H2O are hindered too much. In 5678 of our rev-vdW-DF2 calculations of a fragment or a saddle in a layer of another, made after this rule was chosen, the mean rise was 0.52 eV, and 0.80 eV by this rule, whose mean error was 0.50 eV (77% of the rises' mean size). 40% of those layers were of O, CO, Cl or F, and 75% on pure metals. A full layer can jam, since a step's products need their whole size in it, which can give a false lack of growth. Growth can be very sensitive to those sizes: making one residue 7% smaller cut one cycle's a hundredfold, and giving fragments that differ only in H their own sizes, in place of one, moved some onsets by over 200 K, in several functionals alike. The model also assumes that H crowds only H, that bare metal atoms crowd only each other, that a co-reactant's own O, N, halogen, Si, B, Al or Zn species crowd only each other (but for O beside a halide or oxide precursor), and that all the rest crowd each other. In DFT's layers those groups do crowd each other. The assumption stands in for a real layer's defects and for reactions on top of it, so the groups' amounts can add up to more than a real face holds. One further run has a single group. Where a layer was calculated in two cells, and its lone fragment binds more strongly in the wider one than in the narrower, that gain counts as part of the crowding here, also for the fragments that take its curve, and so isn't in the printed steps."}, "checks_against_measurements": ["This model missed our pass mark against published processes (70% of each outcome right, and temperatures within 50 K, better than guessing their median and 75% in order). So did an earlier version, whose cases guided its changes. It ran at its own doses, on flat faces, and is fitted to no case, but wasn't built blind to any. Growth counted, self-limited or not, at any temperature that the paper tried, unless one foreign solid stayed favoured. The figures are rev-vdW-DF2's. Its new cases are too few for a pass. Of 6 processes that grew the metal, it grew it in 3, but all of those are just old cases with one more dose. In 6 that grew an oxide or a nitride, it grew no metal, but nothing else either. For 7 precursors, its temperatures of decomposition were a mean 219 K from the published ones (42% of the absolute temperature; +162 K with its sign), or 120 K (23%; +40 K) if their carbon can become graphite, against 85 K for guessing their median. Many of the published ones are only upper bounds, and one is disputed. On the old cases, which are no test of the changes, it grew the metal in 19 of the 24 that did (RPBE in 4, and rev-vdW-DF2 in 2 if every adsorbate crowds every other), and wrongly in 3 of the 11 that didn't. It was off by 78 K (16%; +58 K) in 18 lowest reported temperatures of growth, against 47 K for guessing, and by 267 K (50%; +255 K) in 8 of decomposition, or 126 K (24%; +37 K) with graphite, against 86 K. Temperatures outside 50 to 650 °C count as those ends, and without graphite 9 of the 15 precursors didn't decompose below 650 °C. Most of the processes that grew the metal burn the ligands of Ru, Rh or Ir, and none confirms the model's growth from a chloride, or of a silicide or an aluminide.", "Against the tabulated enthalpies of 26 whole reactions of 12 precursors (halides, carbonyls and RuO₄), for each molecule of precursor, the mean absolute error was 1.57 eV (47% of the mean size) in rev-vdW-DF2, 1.59 (47%) in r²SCAN+rVV10, 1.94 (57%) in optB88-vdW and 1.76 (52%) in RPBE. Every one was too far uphill in every method, so the methods' spread doesn't show this error. VASP repeated three of them in all but RPBE, and was a further 0.05 to 0.36 eV uphill (2% to 13% of the error). In rev-vdW-DF2, 93 differences between them of over 0.3 eV (5.1 on average) were 15% off, and 95% had the right sign. So rev-vdW-DF2 missed our pass mark (0.5 eV and 15%). For 3 that burn two precursors' ligands, the mean absolute error was 5.53 eV (8.9% of the mean size) in rev-vdW-DF2, 4.46 (7.1%) in r²SCAN+rVV10, 5.67 (9.1%) in optB88-vdW and 4.88 (7.8%) in RPBE. So rev-vdW-DF2 missed our pass mark (the same).", "Against 15 barriers of small molecules on Ru, Rh, Ir and NiAl, derived from measurements (three are those of functionals that match molecular beams, one of them RPBE), the mean absolute error was 0.41 eV (46% of the mean size) in rev-vdW-DF2, 0.50 (55%) in r²SCAN+rVV10, 0.35 (39%) in optB88-vdW and 0.16 (18%) in RPBE. On average rev-vdW-DF2 put the 7 from the gas 0.56 eV (77%) too low, the 5 splittings on the surface 0.29 eV (31%) too low and the 3 recombinations 0.28 eV (22%) too high. In rev-vdW-DF2, 29 differences between them of over 0.2 eV (0.87 on average) were 58% off, and 86% had the right sign. So rev-vdW-DF2 missed our pass mark (0.2 eV and 25%, with differences under 50% off and 85% right in sign). RPBE met it. Trends between faces are barely tested. No measured case had a halogen, a precursor or a large ligand, or was on Mo or a silicide.", "Against 9 binding energies of H, O and small molecules on Ru, Rh and Ir, derived from measurements, the mean absolute error was 0.33 eV (29% of the mean size) in rev-vdW-DF2, 0.49 (43%) in r²SCAN+rVV10, 0.33 (29%) in optB88-vdW and 0.29 (25%) in RPBE. In rev-vdW-DF2, all of them were too strong. RPBE's error is mostly that of NH₃ and two alkanes, which it binds too weakly or not at all. In rev-vdW-DF2, 7 differences between them of over 0.2 eV (0.61 on average) were 25% off, and 100% had the right sign. So rev-vdW-DF2 missed our pass mark (0.2 eV and 25%, with differences under 50% off and 85% right in sign). Trends between faces are barely tested. No measured case had a halogen, a precursor or a large ligand, or was on Mo or a compound."], "this_network": {"fragments": 65, "steps": {"with a saddle": 96, "with no saddle on their lowest proposed path": 1}, "layers": 16}, "how_steps_are_given": "Each functional's list is the reaction energy and the barrier (electronic, in eV), and log10 of the rate constant per second at 200, 300 and 400 °C. All are for the bare face, and count from reactants that lie apart, so crowding changes them. A rate is the constant times each reactant's coverage, and a landing's is for one site at its dose's pressure. The bonds and the prefactor are rev-vdW-DF2's, and the prefactor goes with the electronic barrier at 300 °C. The lists of fastest steps rank only scissions, chosen transfers and desorption, and not additions or most other reverse steps, which may be faster.", "cycle": {"simulation": "rev-vdW-DF2's at 150 °C", "outcome": "unlimited growth, off the film's composition, with solid C favoured", "its mean cycle's balance for each Ni atom, to two figures, without traces but with side reactions, which an endless supply of gas can make huge": "Ni(Me-amd)2(g) + 0.49 SiH4(g) → 0.47 Ni2Si(s) + 0.2 HMe-amd(g) + 0.3 CH3NC(CH3)NCH2(g) + 1.5 CH3CHNCH3(g) + 1.5 HCN(g) + 1.8 H2(g)", "doubt": "For its gases to leave at 150 °C, the model's crowding has to weaken their binding: CH3NC(CH3)NCH2's by at least 1.4 eV. On a real face they may stay, or react in another way.", "route": "One closed route along that cycle's net flows, for one unit of Ni2Si. Others run beside it, so its net reaction needn't be the balance.", "net": {"reaction": "2 Ni(Me-amd)2(g) + SiH4(g) → Ni2Si(s) + 4 CH3CHNCH3(g) + 4 HCN(g) + 4 H2(g)", "electronic energy, and free energy at 200, 300 and 400 °C with each gas at 1 bar, in eV": {"rev-vdW-DF2": [3.97, -3.22, -4.5, -5.78], "r²SCAN+rVV10": [4.79, -2.39, -3.68, -4.96], "optB88-vdW": [4.02, -3.17, -4.45, -5.74], "RPBE": [2.29, -4.9, -6.18, -7.47]}, "agreement": "The functionals agree on the sign at 300 °C, where they differ by up to 2.50 eV, or 53% of its mean size.", "by_other_methods": {"about": "Enthalpy at 298 K, partly from measurement. The gases and the solid's free atoms are in each method, in Gaussians, with rev-vdW-DF2's vibrations. The atoms condense by their elements' measured enthalpies of sublimation (CRC Handbook, 2000), and a compound forms from its elements in rev-vdW-DF2. It has no spin–orbit coupling, whose lowering of a heavy atom would put deposition further downhill. No rate or simulation uses it. Against the tabulated enthalpies of 12 reductions of gaseous halides and oxides by H₂, the mean absolute error was 0.46 eV (20% of the mean size) in ωB97M-V, 0.55 (23%) in ωB97M(2) and 0.35 (15%) in CCSD(T). So ωB97M-V missed our pass mark (0.5 eV and 15%). On the 26 reactions by which the slabs' methods were checked, the mean absolute error was 0.72 eV (21% of the mean size) in ωB97M-V, 0.85 (25%) in ωB97M(2) and 0.32 (9.4%) in CCSD(T). On the 3 that burn ligands, the mean absolute error was 1.68 eV (2.7% of the mean size) in ωB97M-V, 1.68 (2.7%) in ωB97M(2) and 0.32 (2.1%) in CCSD(T) (on the 1 that gave a value). No scored case had Rh or Ir. The double hybrid ωB97M(2) can break down on Ni and Co complexes: it gives 4.0 eV for Ni(CO)4 → Ni + 4 CO, over twice CCSD(T)'s 1.9. No scored case had Co.", "enthalpy_at_25_°C_eV": {"CCSD(T)": 2.46, "ωB97M-V": 2.0, "ωB97M(2)": 3.51}}}, "doses": [{"dose": "Ni(Me-amd)2", "sum": "2 Ni(Me-amd)2(g) → 2 Ni* + 4 CH3CHNCH3(g) + 4 CH2N*", "steps": [{"step": "Ni(Me-amd)2(g) → Ni(Me-amd)2*", "times": "2", "rev-vdW-DF2": [-4.87, 0.0, 3.7, 3.7, 3.7], "r²SCAN+rVV10": [-5.34, 0.0, 3.7, 3.7, 3.7], "optB88-vdW": [-4.96, 0.0, 3.7, 3.7, 3.7], "RPBE": [-2.36, 0.0, 3.7, 3.7, 3.7]}, {"step": "Ni(Me-amd)2* → Ni(Me-amd)* + Me-amd*", "times": "2", "rev-vdW-DF2": [-1.25, 0.2, 10.7, 11.1, 11.3], "r²SCAN+rVV10": [-1.33, 0.25, 10.2, 10.7, 11.0], "optB88-vdW": [-1.16, 0.21, 10.6, 11.0, 11.3], "RPBE": [-1.64, 0.15, 11.2, 11.5, 11.7], "bonds_at_the_saddle": "Ni–N 2.19 Å", "log10_prefactor": 12.9}, {"step": "Ni(Me-amd)* → Ni* + Me-amd*", "times": "2", "rev-vdW-DF2": [-0.07, 0.63, 5.7, 6.8, 7.6], "r²SCAN+rVV10": [-0.13, 0.65, 5.4, 6.6, 7.4], "optB88-vdW": [-0.06, 0.62, 5.8, 6.9, 7.7], "RPBE": [0.15, 0.72, 4.6, 6.0, 6.9], "bonds_at_the_saddle": "Ni–N 2.04 Å", "log10_prefactor": 12.3}, {"step": "Me-amd* → CH3CNCH3* + CH3N*", "times": "4", "rev-vdW-DF2": [-0.45, 0.5, 8.3, 9.1, 9.7], "r²SCAN+rVV10": [-0.49, 0.49, 8.4, 9.2, 9.8], "optB88-vdW": [-0.49, 0.48, 8.6, 9.4, 9.9], "RPBE": [-0.49, 0.65, 6.8, 7.8, 8.6], "bonds_at_the_saddle": "N–C 1.89 Å", "log10_prefactor": 13.6}, {"step": "CH3N* → CH2N* + H*", "times": "4", "rev-vdW-DF2": [-0.19, 1.01, 3.1, 4.7, 5.8], "r²SCAN+rVV10": [-0.33, 1.02, 2.9, 4.6, 5.7], "optB88-vdW": [-0.18, 1.04, 2.7, 4.4, 5.6], "RPBE": [-0.15, 1.11, 1.9, 3.7, 5.0], "bonds_at_the_saddle": "C–H 1.65 Å", "log10_prefactor": 13.5}, {"step": "CH3CNCH3* + H* → CH3CHNCH3*", "times": "4", "rev-vdW-DF2": [0.02, 0.69, 5.5, 6.7, 7.5], "r²SCAN+rVV10": [0.07, 0.73, 5.0, 6.3, 7.2], "optB88-vdW": [0.06, 0.75, 4.9, 6.2, 7.1], "RPBE": [0.21, 0.78, 4.5, 5.8, 6.8], "bonds_at_the_saddle": "C–H 1.49 Å", "log10_prefactor": 12.7}, {"step": "CH3CHNCH3* → CH3CHNCH3(g)", "times": "4", "rev-vdW-DF2": [2.23, 2.23, -4.3, -0.3, 2.5], "r²SCAN+rVV10": [2.52, 2.52, -7.3, -2.8, 0.3], "optB88-vdW": [2.23, 2.23, -4.3, -0.3, 2.5], "RPBE": [1.06, 1.06, 8.2, 10.0, 11.2], "log10_prefactor": 19.3}]}, {"dose": "SiH4", "sum": "2 Ni* + SiH4(g) + 4 CH2N* → Ni2Si(s) + 4 HCN(g) + 4 H2(g)", "steps": [{"step": "SiH4(g) → SiH4*", "rev-vdW-DF2": [-0.27, 0.0, 5.2, 5.1, 5.1], "r²SCAN+rVV10": [-0.28, 0.0, 5.2, 5.1, 5.1], "optB88-vdW": [-0.31, 0.0, 5.2, 5.1, 5.1], "RPBE": [0.13, 0.13, 2.6, 3.0, 3.4]}, {"step": "CH2N* → HCN* + H*", "times": "4", "rev-vdW-DF2": [-0.06, 1.41, -0.1, 2.3, 3.9], "r²SCAN+rVV10": [-0.13, 1.5, -1.1, 1.4, 3.2], "optB88-vdW": [-0.04, 1.43, -0.3, 2.1, 3.8], "RPBE": [0.08, 1.39, 0.1, 2.4, 4.1], "bonds_at_the_saddle": "C–H 1.37 Å", "log10_prefactor": 14.7}, {"step": "HCN* → HCN(g)", "times": "4", "rev-vdW-DF2": [2.14, 2.14, -4.6, -0.8, 1.9], "r²SCAN+rVV10": [2.41, 2.41, -7.6, -3.2, -0.1], "optB88-vdW": [2.06, 2.06, -3.8, -0.1, 2.5], "RPBE": [1.33, 1.33, 3.9, 6.3, 7.9], "log10_prefactor": 18.0}, {"step": "SiH4* → SiH3* + H*", "rev-vdW-DF2": [-1.21, 0.2, 9.3, 9.7, 9.9], "r²SCAN+rVV10": [-1.43, 0.15, 9.8, 10.1, 10.3], "optB88-vdW": [-1.19, 0.25, 8.8, 9.2, 9.5], "RPBE": [-1.19, 0.25, 8.8, 9.2, 9.5], "bonds_at_the_saddle": "Si–H 1.55 Å", "log10_prefactor": 11.4}, {"step": "SiH3* → SiH2* + H*", "rev-vdW-DF2": [-0.44, 0.41, 8.4, 9.1, 9.5], "r²SCAN+rVV10": [-0.56, 0.31, 9.4, 9.9, 10.3], "optB88-vdW": [-0.39, 0.54, 7.0, 7.9, 8.6], "RPBE": [-0.4, 0.5, 7.4, 8.2, 8.8], "bonds_at_the_saddle": "Si–H 2.18 Å", "log10_prefactor": 12.6}, {"step": "SiH2* → SiH* + H*", "rev-vdW-DF2": [-0.92, 0.3, 9.6, 10.0, 10.4], "r²SCAN+rVV10": [-1.16, 0.25, 10.1, 10.5, 10.8], "optB88-vdW": [-0.81, 0.41, 8.3, 9.0, 9.5], "RPBE": [-0.87, 0.34, 9.1, 9.6, 10.0], "bonds_at_the_saddle": "Si–H 1.81 Å", "log10_prefactor": 12.7}, {"step": "SiH* → Si* + H*", "rev-vdW-DF2": [-0.28, 0.56, 7.5, 8.5, 9.2], "r²SCAN+rVV10": [-0.32, 0.56, 7.5, 8.5, 9.2], "optB88-vdW": [-0.27, 0.62, 6.9, 8.0, 8.8], "RPBE": [-0.26, 0.6, 7.1, 8.2, 8.9], "bonds_at_the_saddle": "Si–H 2.02 Å", "log10_prefactor": 13.5}, {"step": "2 H* → H2*", "times": "4", "rev-vdW-DF2": [1.15, 1.33, -0.4, 2.0, 3.7], "r²SCAN+rVV10": [1.43, 1.52, -2.3, 0.4, 2.3], "optB88-vdW": [1.15, 1.39, -1.0, 1.5, 3.2], "RPBE": [1.08, 1.35, -0.6, 1.8, 3.5], "bonds_at_the_saddle": "H–H 0.88 Å", "log10_prefactor": 13.7}, {"step": "H2* → H2(g)", "times": "4", "rev-vdW-DF2": [0.07, 0.07, 10.9, 10.9, 10.8], "r²SCAN+rVV10": [0.06, 0.06, 11.0, 11.0, 10.9], "optB88-vdW": [0.08, 0.08, 10.7, 10.7, 10.7], "RPBE": [-0.02, 0.0, 11.8, 11.6, 11.4], "log10_prefactor": 11.5}, {"step": "Ni* → Ni(s)", "times": "2", "reaction_energy_eV": {"rev-vdW-DF2": 0.51, "r²SCAN+rVV10": 0.51, "optB88-vdW": 0.49, "RPBE": 0.59}}, {"step": "1/2 Ni(s) + Si* → 1/2 NiSi2(s)", "times": "4", "reaction_energy_eV": {"rev-vdW-DF2": -0.02, "r²SCAN+rVV10": 0.07, "optB88-vdW": -0.04, "RPBE": 0.0}}, {"step": "2/3 NiSi2(s) → 1/3 Ni2Si(s) + Si*", "times": "3", "reaction_energy_eV": {"rev-vdW-DF2": -0.34, "r²SCAN+rVV10": -0.43, "optB88-vdW": -0.31, "RPBE": -0.36}}]}]}, "competing_reactions": {"fastest_steps_of_each_reactant_and_ligand": {"Ni(Me-amd)2*": [{"step": "Ni(Me-amd)2* → Ni(Me-amd)* + Me-amd*", "values": "as above"}, {"step": "Ni(Me-amd)2* → Ni(CH3NC(CH3)NCH2)(Me-amd)* + H*", "rev-vdW-DF2": [-1.02, 1.41, -1.2, 1.2, 2.8], "r²SCAN+rVV10": [-1.19, 1.48, -2.0, 0.5, 2.3], "optB88-vdW": [-1.0, 1.42, -1.4, 1.0, 2.7], "RPBE": [-1.09, 1.4, -1.2, 1.2, 2.9], "bonds_at_the_saddle": "C–H 1.92 Å", "log10_prefactor": 13.5}, {"step": "Ni(Me-amd)2* + H* → Ni(Me-amd)* + HMe-amd*", "rev-vdW-DF2": [-0.93, 1.67, -3.2, -0.1, 2.0], "r²SCAN+rVV10": [-0.96, 1.92, -5.8, -2.3, 0.1], "optB88-vdW": [-0.79, 1.73, -3.8, -0.6, 1.6], "RPBE": [-1.16, 1.53, -1.6, 1.1, 3.1], "bonds_at_the_saddle": "Ni–N 3.06 Å, N–H 1.31 Å", "log10_prefactor": 14.6}, {"step": "Ni(Me-amd)2* → Ni(Me-amd)2(g)", "rev-vdW-DF2": [4.87, 4.87, -28.4, -19.6, -13.4], "r²SCAN+rVV10": [5.34, 5.34, -33.3, -23.7, -16.9], "optB88-vdW": [4.96, 4.96, -29.3, -20.4, -14.1], "RPBE": [2.36, 2.36, -1.6, 2.5, 5.4], "log10_prefactor": 23.3}], "SiH4*": [{"step": "SiH4* → SiH4(g)", "rev-vdW-DF2": [0.27, 0.27, 11.3, 11.6, 11.8], "r²SCAN+rVV10": [0.28, 0.28, 11.2, 11.5, 11.7], "optB88-vdW": [0.31, 0.31, 10.9, 11.3, 11.5], "RPBE": [-0.13, 0.0, 13.0, 13.1, 13.1], "log10_prefactor": 14.0}, {"step": "SiH4* → SiH3* + H*", "values": "as above"}], "Me-amd*": [{"step": "Me-amd* → CH3CNCH3* + CH3N*", "values": "as above"}, {"step": "Me-amd* → CH3NC(CH3)NCH2* + H*", "rev-vdW-DF2": [-0.11, 1.38, 0.0, 2.3, 3.9], "r²SCAN+rVV10": [-0.18, 1.45, -0.8, 1.6, 3.3], "optB88-vdW": [-0.12, 1.37, 0.1, 2.3, 3.9], "RPBE": [-0.03, 1.58, -2.1, 0.5, 2.3], "bonds_at_the_saddle": "C–H 2.92 Å", "log10_prefactor": 14.4}]}, "the_precursor_alone": {"about": "One dose and purge of the precursor on the clean face at 400 °C, in rev-vdW-DF2's simulation.", "gases_given_off_less_taken_up_per_nm2": {"CH3NC(CH3)NCH2(g)": 18000, "Ni(Me-amd)2(g)": -9600, "H2(g)": 9500, "CH3CHNCH3(g)": 620, "HCN(g)": 590, "HMe-amd(g)": 72, "CH2NH(g)": 22}, "left_on_each_nm2": {"Ni*": 7.8, "N*": 3.9, "Ni(CH3NC(CH3)NCH2)*": 0.97, "CCN*": 0.4}, "one_of_its_routes": "Ni(Me-amd)2(g) → Ni(s) + 2 CH3NC(CH3)NCH2(g) + H2(g)", "steps": [{"step": "Ni(Me-amd)2(g) → Ni(Me-amd)2*", "values": "as above"}, {"step": "Ni(Me-amd)2* → Ni(Me-amd)* + Me-amd*", "values": "as above"}, {"step": "Ni(Me-amd)* → Ni(CH3NC(CH3)NCH2)* + H*", "times": "2", "rev-vdW-DF2": [-0.38, 1.35, 0.0, 2.3, 3.9], "r²SCAN+rVV10": [-0.54, 1.31, 0.5, 2.7, 4.2], "optB88-vdW": [-0.41, 1.43, -0.8, 1.6, 3.3], "RPBE": [-0.27, 1.48, -1.4, 1.1, 2.9], "bonds_at_the_saddle": "C–H 1.69 Å", "log10_prefactor": 14.1}, {"step": "Ni(CH3NC(CH3)NCH2)* → Ni* + CH3NC(CH3)NCH2*", "times": "2", "rev-vdW-DF2": [0.2, 0.81, 3.2, 4.7, 5.7], "r²SCAN+rVV10": [0.24, 0.83, 3.0, 4.6, 5.6], "optB88-vdW": [0.23, 0.88, 2.5, 4.1, 5.3], "RPBE": [0.39, 1.14, -0.3, 1.8, 3.3], "bonds_at_the_saddle": "Ni–N 3.02 Å", "log10_prefactor": 11.8}, {"step": "Ni* + Me-amd* → Ni(Me-amd)*", "rev-vdW-DF2": [0.07, 0.7, 5.7, 7.0, 7.9], "r²SCAN+rVV10": [0.13, 0.78, 4.8, 6.2, 7.2], "optB88-vdW": [0.06, 0.68, 5.9, 7.1, 8.0], "RPBE": [-0.15, 0.57, 7.1, 8.1, 8.8], "bonds_at_the_saddle": "Ni–N 2.04 Å", "log10_prefactor": 13.1}, {"step": "CH3NC(CH3)NCH2* → CH3NC(CH3)NCH2(g)", "times": "2", "rev-vdW-DF2": [3.27, 3.27, -13.8, -8.0, -3.9], "r²SCAN+rVV10": [3.65, 3.65, -17.9, -11.3, -6.7], "optB88-vdW": [3.28, 3.28, -14.0, -8.1, -4.0], "RPBE": [1.87, 1.87, 1.1, 4.3, 6.6], "log10_prefactor": 20.7}, {"step": "2 H* → H2*", "values": "as above"}, {"step": "H2* → H2(g)", "values": "as above"}, {"step": "Ni* → Ni(s)", "values": "as above"}]}, "by_thermodynamics": {"about": "Each reactant's most favourable overall reaction by itself or with the film, whatever its rate, among the calculated solids and this network's gases, by rev-vdW-DF2's free energy at 300 °C.", "Ni(Me-amd)2": {"reaction": "23 NiSi(s) + Ni(Me-amd)2(g) → 12 Ni2Si(s) + Si3N4(s) + 8 SiC(s) + 9 H2(g)", "electronic energy, and free energy at 200, 300 and 400 °C with each gas at 1 bar, in eV": {"rev-vdW-DF2": [-8.22, -13.68, -14.43, -15.18], "r²SCAN+rVV10": [-9.9, -15.35, -16.11, -16.86], "optB88-vdW": [-9.29, -14.75, -15.51, -16.26], "RPBE": [-4.71, -10.17, -10.93, -11.68]}, "agreement": "The functionals agree on the sign at 300 °C, where they differ by up to 5.18 eV, or 36% of its mean size."}, "SiH4": {"reaction": "NiSi(s) + SiH4(g) → NiSi2(s) + 2 H2(g)", "electronic energy, and free energy at 200, 300 and 400 °C with each gas at 1 bar, in eV": {"rev-vdW-DF2": [-0.23, -0.75, -0.85, -0.95], "r²SCAN+rVV10": [-0.29, -0.81, -0.91, -1.01], "optB88-vdW": [-0.08, -0.61, -0.7, -0.8], "RPBE": [-0.02, -0.54, -0.64, -0.74]}, "agreement": "The functionals agree on the sign at 300 °C, where they differ by up to 0.27 eV, or 35% of its mean size."}}, "decomposition_in_the_gas": {"method": "Single points in Gaussian bases in our DFT code, on PBE0-D3(BJ) structures, for the single steps that a search with the learned potential OrbMol-v2 found likeliest. Saddles have transition-state theory's rates, and bonds that break without one a ceiling, from rejoining at every collision. The rates are for 10 Pa of the vapour in 100 Pa of N2, and are forward ones alone, so less is lost where the products rejoin. Surfaces, chains and routes of several steps aren't counted, and can be far faster. Against 5 measured rates of silanes' and aluminium alkyls' eliminations at high pressure, the rates were off by a mean factor of 18.1 in ωB97M-V, 19.8 in PBE0-D3(BJ) and 86.0 in r²SCAN-D4. As free-energy barriers, in ωB97M-V, 8 differences between them of over 0.2 eV (0.68 on average) were 29% off, and 100% had the right sign. So ωB97M-V missed our pass mark (tenfold, with differences under 50% off and 85% right in sign). No transition metal's rate was checked, nor the slowing at low pressure. These rates aren't in the simulation.", "Ni(Me-amd)2": {"fastest_at_400_°C": "Ni(Me-amd)2 → NiH(Me-amd) + CH3NC(CH3)NCH2", "doubts": ["Some of these results are doubtful; see the notes after them."], "log10 of a ceiling on the calculated channels' forward rate per second at 200, 300 and 400 °C": {"ωB97M-V": [-7.4, -2.3, 1.3], "PBE0-D3(BJ)": [-8.8, -3.4, 0.4], "r²SCAN-D4": [-7.5, -3.5, -0.3], "ωB97M(2)": [-10.5, -4.7, -1.8], "CCSD(T)": [-9.3, -5.1, -1.8]}, "notes_on_the_results": {"doubts": ["The fastest channel, Ni(Me-amd)2 → NiH(Me-amd) + CH3NC(CH3)NCH2, needs a change of spin, so its real rate may be lower by many powers of ten.", "ωB97M-V's energy of Ni(Me-amd)2 → NiH(Me-amd) + CH3NC(CH3)NCH2 is 43 kJ/mol below CCSD(T)'s 326 (both electronic), so the main value is unsure.", "The energy of Ni(Me-amd)2 → NiH(Me-amd) + CH3NC(CH3)NCH2 by ωB97M(2) lies 43 kJ/mol outside the other functionals' 283 to 305 (all electronic). Either side may be wrong."]}}, "SiH4": {"fastest_at_400_°C": "SiH4 → SiH2 + H2", "doubts": ["This molecule is one of the check's. At 837 °C and high pressure, ωB97M-V's rate for single molecules is 7.4 times too slow."], "log10 of the calculated channels' forward rate per second at 200, 300 and 400 °C": {"ωB97M-V": [-13.9, -9.4, -6.3], "PBE0-D3(BJ)": [-14.8, -10.2, -6.9], "r²SCAN-D4": [-15.2, -10.5, -7.2], "ωB97M(2)": [-14.9, -10.2, -7.0], "CCSD(T)": [-14.4, -9.8, -6.7]}}}}, "simulated_growth": {"about": "Simulated every 25 °C. Growth is the metal's atoms a nm² in the last cycle, and counts from 0.15. It's unlimited, as in chemical vapour deposition, if it's over 30 or if a dose of the precursor by itself still deposits over a quarter as much after 200 to 1,900 s of it, on the shared steps, which lack any traps or routes that this cycle's add. That deposit may then still be changing, by tenfold or more. What one reactant deposits otherwise is named at about that share, and etching is a net loss of the metal. Such rates assume an endless supply of gas. Self-limited growth needn't be saturated, since the cycle may clear the residues that stop a reactant by itself. A window is where growth is self-limited, the metal's share of the deposit is within 9 at.% of the film's, the precursor doesn't go on depositing with its residues, and no foreign solid is named. One is named only if it's favoured at the end of every dose (in unlimited growth, of the precursor's), among the elements and the incomplete set of compounds, nearly all binary, that were calculated. The face also has to hold over one atom a nm² of each of its foreign elements, even if only in whole ligands, so a solid may be favoured within a window too. Of several, the one that gains most for each of its atoms is named, though another may be more stable. Where the cycles swing, and no solid passes that test in all of them, one that passes it in over half of them is named. Wherever growth passed those tests as self-limited, up to five cycles were also run with the precursor's dose 100 times as long, and likewise with that of any co-reactant with Al or Zn. The precursor's part of a deposit is its metal, and that co-reactant's is all the rest. Unless that part was then under 4.5 atoms a nm², or under 7.5 times the usual growth, whole runs followed with the dose 10 and 100 times as long, and one that swings gives its mean. A rise from one length to the next is steep if each usual dose's length adds over 0.15 atoms a nm², and over a quarter of the usual growth. Growth doesn't count as self-limited where that part passes 45 atoms a nm² (80 for the precursor on a metal, with a co-reactant of Si or B, or with one of Al or Zn where the precursor alone deposits under 0.15) with or after a steep rise, even if it then levels off. Where the hundredfold dose gave under 45, but over 13.5 and over 22.5 times the usual growth, a dose 1,000 times as long was run too, which counts only if its own rise is steep. All those runs start from the clean face, which a longer dose can poison sooner, so a rise can be missed. The amounts are given up to 400 °C, and not for the further runs. All four functionals put every checked deposition from a halide, a carbonyl or RuO4 too far uphill, by about half of its enthalpy's mean size, so a lack of growth, or etching, may be false even where they agree.", "doubt": "Any metal from the precursor by itself grows at this compound face's rates, though it would soon cover the face, so such growth may be false. As the precursor lands, a ligand already lets go of much of its hold on the metal, so its binding includes that, and its first barriers aren't those of the whole molecule. Whether a search finds such a form is partly chance, and can make similar precursors' binding differ by over 2 eV. The precursor's carbon has no sink in the model's main runs, so any that stays shuts the face, and limits the growth by assumption. A lack of deposition by the precursor alone, or a window's upper end, is therefore no sign that it's stable. In the other limit, if its carbon can also become graphite with no barrier, which may be too easy, the precursor alone first goes on depositing at 150 °C in rev-vdW-DF2. Only bare C atoms and chains become graphite, so any other fragments can jam the face, and delay that by over 100 K. At 150 °C in rev-vdW-DF2; 200 °C in r²SCAN+rVV10; 175 °C in optB88-vdW the cycles don't settle, but swing, and their mean is given. Such swings need the model's uniform layer, and may not be real. In rev-vdW-DF2 at 350 to 400 °C a dose converts or removes nearly all of the main solid in the one layer within reach, so with a deeper reach it might go on. Near or below the simulated amounts of N*, DFT's layers rebuild the face or react, so their saturation is unsure, and a real face may go on reacting.", "rev-vdW-DF2": {"outcomes": {"50 to 125 °C": "no growth of NiSi, with solid C favoured", "150 to 325 °C": "unlimited growth, off the film's composition, with solid C favoured", "350 to 450 °C": "unlimited growth, with solid C favoured; a dose converts or removes nearly all of the main solid within reach, so the amounts may depend on that assumed depth", "475 to 550 °C": "unlimited growth, with solid C favoured; a dose converts or removes nearly all of the main solid within reach, so the amounts may depend on that assumed depth; the precursor by itself deposits more if its residues can form Ni3C (which is unstable to its elements at 300 °C, and so stands for an impure film)", "575 to 625 °C": "unlimited growth, off the film's composition, with solid C favoured; a dose converts or removes nearly all of the main solid within reach, so the amounts may depend on that assumed depth; the precursor by itself deposits more if its residues can form Ni3C (which is unstable to its elements at 300 °C, and so stands for an impure film)", "650 °C": "unlimited growth, off the film's composition, with solid C favoured; the precursor by itself deposits more if its residues can form Ni3C (which is unstable to its elements at 300 °C, and so stands for an impure film)"}, "°C": [100, 150, 200, 250, 300, 350, 400], "Ni in a cycle": [0, 0.57, 2.0, 1.6, 54, 2200, 9200], "Si in a cycle": [0, 0.28, 4.1, 3.2, 110, 2400, 9300], "Ni from the precursor alone, with no sink for its carbon": [0, 0.31, 4.5, 52, 360, 820, 15], "the same if its residues can form solids": [0, 0.31, 4.5, 51, 350, 790, 50], "Ni from the precursor alone, if its residues can form solids, and its carbon graphite, with no barrier": [0, 0.31, 4.5, 51, 410, 2300, 8700], "still_changing_in_the_last_cycle": "125 and 200 to 250 °C", "where_the_layer_swings_from_cycle_to_cycle_so_that_the_last_ones'_mean_is_given": "150 °C", "C left in broken ligands by its first dose": [18, 17, 8.3, 21, 11, 8.9, 4.7], "at_125_°C_where_the_cycles_give_no_growth": {"left_on_each_nm2": {"Ni*": 7.8, "SiN(C(CH3)(NCH3))(CH3)*": 2.8, "H*": 2.6, "Ni(Me-amd)*": 2.6}, "most_limiting_step": "Ni(Me-amd)* → Ni(CH3NC(CH3)NCH2)* + H*, in the dose and purge of SiH4. Its barrier on the bare face is 1.35 eV. Made ten times faster both ways, it raises the growth a few cycles later from 0.12 to 0.87, the most of 12 tried that pile up no residue. Over the last 20 of 200 more cycles the mean growth is 0.92 with that haste, and 0.13 without."}}, "r²SCAN+rVV10": {"outcomes": {"50 to 75 °C": "no growth of NiSi, with solid Si3N4 favoured", "100 to 125 °C": "no growth of NiSi, with solid C favoured", "150 to 325 °C": "unlimited growth, off the film's composition, with solid C favoured", "350 °C": "unlimited growth, off the film's composition, with solid C favoured; a dose converts or removes nearly all of the main solid within reach, so the amounts may depend on that assumed depth", "375 to 550 °C": "unlimited growth, with solid C favoured; a dose converts or removes nearly all of the main solid within reach, so the amounts may depend on that assumed depth", "575 to 600 °C": "no growth of NiSi, with solid C favoured; the precursor by itself deposits more if its residues can form Ni3C (which is unstable to its elements at 300 °C, and so stands for an impure film)", "625 to 650 °C": "unlimited growth, off the film's composition, with solid C favoured; the precursor by itself deposits more if its residues can form Ni3C (which is unstable to its elements at 300 °C, and so stands for an impure film)"}, "°C": [100, 150, 200, 250, 300, 350, 400], "Ni in a cycle": [0, 0.75, 0.5, 0.28, 0.8, 280, 2100], "Si in a cycle": [0, 0, 0.25, 0.56, 1.6, 530, 2400], "Ni from the precursor alone, with no sink for its carbon": [0, 0.82, 8.7, 62, 400, 130, 1.5], "the same if its residues can form solids": [0, 0.82, 8.7, 62, 400, 100, 4.7], "Ni from the precursor alone, if its residues can form solids, and its carbon graphite, with no barrier": [0, 0.82, 8.7, 63, 440, 1200, 3000], "still_changing_in_the_last_cycle": "150, 250 to 275 and 325 °C", "where_the_layer_swings_from_cycle_to_cycle_so_that_the_last_ones'_mean_is_given": "200 °C", "C left in broken ligands by its first dose": [19, 18, 19, 19, 18, 11, 7.9], "at_125_°C_where_the_cycles_give_no_growth": {"left_on_each_nm2": {"Ni*": 7.8, "CH2N*": 6.5, "SiN(C(CH3)(NCH3))(CH3)*": 2.8, "H*": 2.7}, "most_limiting_step": "Ni(Me-amd)* → Ni(CH3NC(CH3)NCH2)* + H*, in the dose and purge of SiH4. Its barrier on the bare face is 1.31 eV. Made ten times faster both ways, it raises the growth a few cycles later from 0.091 to 0.44, the most of 6 tried that pile up no residue. Over the last 20 of 200 more cycles the mean growth is 1.7 with that haste, and 0.13 without."}}, "optB88-vdW": {"outcomes": {"50 to 150 °C": "no growth of NiSi, with solid C favoured", "175 °C": "unlimited growth, off the film's composition, with solid C favoured", "200 to 225 °C": "unlimited growth, off the film's composition, with solid C favoured; the precursor by itself deposits more if its residues can form Ni3C (which is unstable to its elements at 300 °C, and so stands for an impure film)", "250 °C": "growth, off the film's composition, with solid Si3N4 favoured; a dose converts or removes nearly all of the main solid within reach, so the amounts may depend on that assumed depth; the deposit rises steeply with a longer dose of Ni(Me-amd)2, to several layers", "275 to 325 °C": "unlimited growth, off the film's composition, with solid C favoured; a dose converts or removes nearly all of the main solid within reach, so the amounts may depend on that assumed depth", "350 to 400 °C": "unlimited growth, with solid C favoured; a dose converts or removes nearly all of the main solid within reach, so the amounts may depend on that assumed depth", "425 to 575 °C": "unlimited growth, with solid C favoured; a dose converts or removes nearly all of the main solid within reach, so the amounts may depend on that assumed depth; the precursor by itself deposits more if its residues can form Ni3C (which is unstable to its elements at 300 °C, and so stands for an impure film)", "600 to 650 °C": "unlimited growth, off the film's composition, with solid C favoured; a dose converts or removes nearly all of the main solid within reach, so the amounts may depend on that assumed depth; the precursor by itself deposits more if its residues can form Ni3C (which is unstable to its elements at 300 °C, and so stands for an impure film)"}, "°C": [100, 150, 200, 250, 300, 350, 400], "Ni in a cycle": [0, 0.13, 0.9, 17, 92, 490, 2000], "Si in a cycle": [0, 0.027, 1.8, 33, 170, 640, 2200], "Ni from the precursor alone, with no sink for its carbon": [0, 0.058, 0.71, 2.7, 1.7, 14, 150], "the same if its residues can form solids": [0, 0.058, 1.2, 2.4, 1.7, 13, 480], "Ni from the precursor alone, if its residues can form solids, and its carbon graphite, with no barrier": [0, 0.058, 1.2, 3.7, 45, 370, 1800], "atoms a nm² in a cycle with longer doses of Ni(Me-amd)2": {"250 °C, where a longer dose's amounts are still changing": {"times as long": [1, 10, 100], "Ni": [17, 38, 760], "Si": [33, 56, 760]}}, "still_changing_in_the_last_cycle": "200 to 225 °C", "earlier_cycles_that_did_grow_where_the_last_doesn't,_if_ten_or_more": {"150 °C": 12}, "where_the_layer_swings_from_cycle_to_cycle_so_that_the_last_ones'_mean_is_given": "175 °C", "C left in broken ligands by its first dose": [18, 18, 12, 5.7, 3.7, 2.3, 0.9], "at_150_°C_where_the_cycles_give_no_growth": {"left_on_each_nm2": {"Ni*": 6.9, "SiN(C(CH3)(NCH3))(CH3)*": 2.8, "H*": 2.6, "N*": 1.6}, "most_limiting_step": "None was confirmed. Making CH2N* → HCN* + H* ten times faster both ways raises the growth a few cycles later from 0.13 to 1, the most of 20 tried that pile up no residue, but that gain fades. Over the last 20 of 200 more cycles the mean growth is 0.11 with that haste, and 0.12 without. No other step was followed so long."}}, "RPBE": {"outcomes": {"50 to 75 °C": "no growth of NiSi, with solid Si3N4 favoured", "100 °C": "no growth of NiSi, with solid C favoured", "125 °C": "no growth of NiSi, with solid Si3N4 favoured", "150 to 175 °C": "self-limited growth, off the film's composition, with solid C favoured", "200 °C": "self-limited growth, off the film's composition", "225 to 250 °C": "self-limited growth, off the film's composition, with solid C favoured", "275 to 300 °C": "self-limited growth, off the film's composition; a dose converts or removes nearly all of the main solid within reach, so the amounts may depend on that assumed depth", "325 °C": "unlimited growth, off the film's composition, with solid C favoured; a dose converts or removes nearly all of the main solid within reach, so the amounts may depend on that assumed depth", "350 to 650 °C": "unlimited growth, off the film's composition, with solid C favoured"}, "°C": [100, 150, 200, 250, 300, 350, 400], "Ni in a cycle": [0, 0.39, 2.6, 7.4, 23, 96, 980], "Si in a cycle": [0, 0.2, 1.3, 3.8, 12, 47, 92], "Ni from the precursor alone, with no sink for its carbon": [0.015, 0.015, 0.037, 0.45, 5.4, 87, 980], "Ni from the precursor alone, if its residues can form solids, and its carbon graphite, with no barrier": [0.015, 0.015, 0.037, 0.44, 5.4, 87, 980], "atoms a nm² in a cycle with longer doses of Ni(Me-amd)2": {"275 °C": {"times as long": [1, 10, 100], "Ni": [16, 28, 150], "Si": [7.9, 14, 14]}, "300 °C": {"times as long": [1, 10, 100], "Ni": [23, 57, 530], "Si": [12, 22, 22]}}, "still_changing_in_the_last_cycle": "100 °C", "C left in broken ligands by its first dose": [13, 7.0, 0.88, 1.7, 11, 7.1, 1.9], "at_125_°C_where_the_cycles_give_no_growth": {"left_on_each_nm2": {"CH2N*": 4.9, "H*": 2.6, "Ni*": 2.6, "Si*": 2.3}, "most_limiting_step": "CH2N* → HCN* + H*, in the dose and purge of SiH4. Its barrier on the bare face is 1.39 eV. Made ten times faster both ways, it raises the growth a few cycles later from 0.051 to 0.24, the most of 13 tried that pile up no residue. Over the last 20 of 200 more cycles the mean growth is 0.12 with that haste, and 0.051 without."}}, "rev-vdW-DF2, if every adsorbate crowds every other": {"50 to 125 °C": "no growth of NiSi, with solid Si3N4 favoured", "150 °C": "no growth of NiSi, with solid C favoured", "175 °C": "no growth of NiSi, with solid Si3N4 favoured", "200 °C": "no growth of NiSi, with solid C favoured", "225 °C": "no growth of NiSi, with solid Si3N4 favoured", "250 to 275 °C": "unlimited growth, off the film's composition, with solid C favoured", "300 to 350 °C": "unlimited growth, with solid Si3N4 favoured", "375 to 650 °C": "unlimited growth, off the film's composition, with solid C favoured"}}, "one_simulated_cycle": {"about": "The mean of the last 27 of the 100 cycles, which swing, of rev-vdW-DF2's simulation at 150 °C, on each nm². Only the largest amounts are given.", "doses": [{"dose": "Ni(Me-amd)2", "gases_given_off_less_taken_up": {"CH3CHNCH3(g)": 0.59, "Ni(Me-amd)2(g)": -0.57, "HCN(g)": 0.42, "H2(g)": 0.2, "CH3NC(CH3)NCH2(g)": 0.14, "HMe-amd(g)": 0.11}, "left_after_its_purge": {"CH2N*": 3.8, "SiN(C(CH3)(NCH3))(CH3)*": 2.8, "Ni*": 2.8, "H*": 2.6, "CH2*": 1.8, "N*": 1.8}, "change_in_solids": {"Ni2Si(s)": -0.24, "Ni31Si12(s)": 0.021}}, {"dose": "SiH4", "gases_given_off_less_taken_up": {"H2(g)": 0.81, "HCN(g)": 0.43, "SiH4(g)": -0.28, "CH3CHNCH3(g)": 0.26, "CH3NC(CH3)NCH2(g)": 0.029, "CH2NH(g)": 0.0063}, "left_after_its_purge": {"CH2N*": 3.6, "SiN(C(CH3)(NCH3))(CH3)*": 2.8, "Ni*": 2.7, "H*": 2.6, "CH2*": 1.8, "N*": 1.8}, "change_in_solids": {"Ni2Si(s)": 0.51}}]}, "simulated_window_up_to_400_°C": {"rev-vdW-DF2": "none", "r²SCAN+rVV10": "none", "optB88-vdW": "none", "RPBE": "none", "agreement": "No functional has one.", "rev-vdW-DF2, if every adsorbate crowds every other": "none", "self-limited growth, without the window's other conditions": {"rev-vdW-DF2": "none", "r²SCAN+rVV10": "none", "optB88-vdW": "none", "RPBE": "150 to 300 °C"}}}